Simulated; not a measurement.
{"formula": "Ba2SiS4", "space_group": "Pnma", "property": "surface energy and band edges", "of": {"face": "(0 0 1)", "termination": "Ba, with 2 S at 0.28 Å, BaS2 at 0.94 Å, Si at 1.14 Å, Si at 2.97 Å and BaS at 3.14 Å beneath it as cut"}, "method": {"name": "r²SCAN+rVV10 on a slab, with HSE06 for the band edges that are marked so", "program": "dft", "known_error": "In our tests on ten faces, ionisation energies were on average 0.4 eV off in HSE06 and 0.8 in r²SCAN, and up to 1.1 and 1.7 too low (MgO), and seven faces' affinities 0.3 and 0.4 eV off on average, and up to 0.9 and 1.2; the surface energy is untested."}, "notes": ["The slab is bare and stoichiometric. A learned potential (PET-OMat) chose its cut and starting positions, from which r²SCAN+rVV10 relaxed it, with its middle held. A reconstruction may have been missed.", "The remaining notes are on the crystal's structure and ground state.", "The gap in r²SCAN+rVV10 is typically 20 to 30% too narrow, by our tests."], "values": {"surface_energy_J_per_m2": 0.39, "ionisation_energy_eV": 4.76, "electron_affinity_eV": 1.26, "ionisation_energy_hse06_eV": 5.12, "electron_affinity_hse06_eV": 1.03, "gap_at_face_eV": 3.51, "tensile_surface_stress_averaged_over_directions_N_per_m": 0.3, "outer_atoms_move_out_from_slab_middle_A": {"Ba": -0.16}}, "structure": {"cell": {"a": 8.924, "b": 6.758, "c": 12.035}, "sites": [["Ba", "4c", 0.0204, 0.25, 0.1709], ["Ba", "4c", 0.367, 0.25, 0.911], ["Si", "4c", 0.2677, 0.25, 0.5759], ["S", "4c", 0.003, 0.25, 0.9024], ["S", "4c", 0.1911, 0.25, 0.409], ["S", "8d", 0.1747, 0.5058, 0.6475]], "relaxed_in": "r²SCAN+rVV10", "starting_structure": "a calculated one from the Materials Project", "slab": {"atoms": 56, "thickness_A": 24.1, "surface_cell": {"a": 6.76, "b": 8.92, "gamma": 90.0}}}, "ground_state": {"method": "r²SCAN+rVV10", "program": "dft", "energy_above_hull_meV_per_atom": 0, "magnetic_order": "none"}, "notes_on_the_results": {"notes": ["The cut breaks 9.9 Ba–S (3.25 Å) bonds per nm², besides 9.9 Ba–S (3.96 to 4.00 Å) contacts, for the two new faces together."]}, "run_times": {"this_property": ["The learned potential PET-OMat, first guess at the structure, which DFT may not use (28 atoms): 9 s on 4 vCPUs (Intel Xeon).", "The learned potential PET-OMat, screening and relaxations of candidate slabs, 3 runs (at most 128 atoms): from 88 s (1 face) to 7.9 min (12 faces) on 16 vCPUs, summing to 11 min.", "r²SCAN+rVV10 relaxation in a fixed cell, 6 runs (cell with vacuum): from 17 s (28 atoms, 6 k-points, 5 steps) to 70 s (84 atoms, 6 k-points, 7 steps) on 16 vCPUs (AMD EPYC), summing to 4.3 min.", "r²SCAN+rVV10 single point, 5 runs (28 atoms): from 16 s (18 k-points) to 32 s (9 k-points, cell with vacuum) on 4 vCPUs (AMD EPYC), summing to 1.8 min.", "r²SCAN+rVV10 single point, 7 runs (cell with vacuum): from 12 s (56 atoms, 2 k-points) to 39 s (84 atoms, 6 k-points) on 16 vCPUs (AMD EPYC), summing to 2.7 min.", "r²SCAN+rVV10 single point with band energies, 3 runs (cell with vacuum): from 59 s (56 atoms, 9 k-points, bands at 16 k-points) to 1.7 min (84 atoms, 6 k-points, bands at 14 k-points) on 16 vCPUs (AMD EPYC), summing to 4.0 min.", "r²SCAN+rVV10 single point with band energies, 2 runs (28 atoms, bands at 1 k-point): 16 s (12 k-points) and 18 s (8 k-points) on 4 vCPUs (AMD EPYC).", "HSE06 single point with band energies (28 atoms, 8 k-points, bands at 5 k-points): 32 s on 32 vCPUs (AMD EPYC).", "HSE06 single point, 3 runs (cell with vacuum): from 26 s (28 atoms, 4 k-points) to 50 s (56 atoms, 2 k-points) on 16 vCPUs (AMD EPYC), summing to 2.1 min.", "Together these used 6.9 vCPU-hours.", "These runs were for 3 cuts of its faces together."]}}